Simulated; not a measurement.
{"formula": "Cu3AsS4", "space_group": "Pmn2_1", "property": "point defect", "of": {"defect": "Mo on As's site"}, "method": {"name": "DD-RSH-CAM supercell at one k-point, with the atoms held where r²SCAN left them after a search in PBEsol, and corrected for its size", "program": "VASP 6.6.1, with our DFT code for the band gap and the permittivities, and pydefect 0.10.1 for the correction", "known_error": "Seventeen donors' levels were 0.19 eV from measured ones on average, but the six deeper than 0.1 eV were 0.4 off and the worst 1.7."}, "notes": ["Those differ slightly, which adds to the error of any difference between the runs, and can by itself fail a check.", "Charges from +1 to −1 were calculated, in a supercell of 64 atoms whose images lie 11.5 Å apart. There, at one mean-value k-point, away from Γ, VASP relaxed eight defect structures with PBEsol, and then, with r²SCAN, the best at each charge that the defect held. A relaxation stops, often at its first step in the second functional, once it is predicted to gain under 4 meV more in the first or 8 meV in the second, and that gain is counted. One that runs out of steps may have up to 50 meV left. The size correction (after Kumagai and Oba) uses a static permittivity of 13.2 to 14.4 by axis, from our DFT code's perturbation theory with r²SCAN. That functional gives this crystal a direct gap of only 0.16 eV, so the permittivity is a rough one, from a coarse k-mesh that avoids the points of high symmetry.", "Only the nearest neighbours are listed, so longer bonds may be left out.", "The remaining notes are on the crystal's structure and ground state.", "r²SCAN puts Cu's and Ag's filled d levels too high, so such a compound's gap is typically 0.6 to 1.1 eV too narrow, and can close."], "caution": "Some of these results are doubtful; see the notes after them.", "structure": {"cell": {"a": 7.373, "b": 6.407, "c": 6.127}, "sites": [["Cu", "2a", 0, 0.1595, 0], ["Cu", "4b", 0.2494, 0.3285, 0.5047], ["As", "2a", 0, 0.83, 0.498], ["S", "2a", 0, 0.1575, 0.3719], ["S", "2a", 0, 0.8268, 0.8646], ["S", "4b", 0.2489, 0.6626, 0.3747]], "relaxed_in": "r²SCAN", "starting_structure": "a measured one from the Crystallography Open Database"}, "values": {"host_band_gap_eV": 1.13, "stable_charges": [1, 0], "transition_levels": [{"charges": "+1/0", "above_valence_band_eV": 0.93, "below_conduction_band_eV": 0.2}]}, "ground_state": {"method": "r²SCAN", "program": "our DFT code", "energy_above_hull_meV_per_atom": 24, "magnetic_order": "none"}, "notes_on_the_results": {"notes": ["VASP then ran DD-RSH-CAM on two of the defect's structures and on the perfect cell, with the atoms held. Those are the states that were stable in r²SCAN or might become so, and the hybrid hasn't tested any other charge. The valence-band top is the perfect cell's highest level, moved by r²SCAN's step from its k-point to the true top, and the gap of 1.1 eV is DD-RSH-CAM's by our DFT code. DD-RSH-CAM's share of exact exchange falls from 100% at short range to 7% at long range, which is the inverse of the crystal's electronic permittivity, and is half way between at 0.4 Å. In our tests DD-RSH-CAM gives Cu₂O its measured gap, but makes those of CuCl, CuBr and CuI 0.5 to 0.8 eV too wide.", "As the Fermi level rises through the gap, the defect's charge goes from +1 to 0. (+1/0) lies 0.93 eV above the valence-band top and 0.20 eV below the conduction-band bottom. No negative state was found to be stable in the gap.", "Counting from the valence-band top, the study from r²SCAN's energies, in HSE06's gap of 0.9 eV, has (+1/0) not settled.", "At a charge of +1, it has 4 S at 2.24 Å, where As had 4 S at 2.25 Å. At a charge of 0, with one unpaired electron and 88% of the atoms' spin on one Mo, it has 4 S at 2.22 Å, where As had 4 S at 2.25 Å.", "At a charge of 0, DD-RSH-CAM leaves a force of 1.2 eV/Å, net of any in the perfect cell, on an atom, so that state might gain up to some tenths of an eV by relaxing.", "Where Mo has a partly filled d or f shell, its levels are less sure, since its structures and spins are r²SCAN's, and a hybrid too can misplace such a shell. Not every starting structure settled in the search for a distortion that traps an electron at a charge of +1, so a lower state at a charge of 0 may have been missed.", "Another form of this crystal is 2 meV per atom lower, so this one may be unstable to a distortion that this supercell can't hold."]}, "run_times": {"this_property": ["Our DFT code, r²SCAN DFPT permittivity and Born charges with their ground state (16 atoms, 150 k-points, 891-point k-mesh for the density and further k-points of its own for the field's response): 5.5 min on 16 vCPUs (Intel Xeon).", "Our DFT code, RPA@r²SCAN dielectric matrix at one q-point with its ground state (16 atoms, 2 k-points, 1,207 empty bands, 150 eV screening cutoff): 19 s on 16 vCPUs (AMD EPYC).", "Our DFT code, DD-RSH-CAM single point (16 atoms, 54 k-points): 98 s on 16 vCPUs (AMD EPYC).", "Our DFT code, DD-RSH-CAM's screened stand-in single point with band energies (16 atoms, 54 k-points, bands at 2 k-points): 2.4 min on 16 vCPUs (AMD EPYC).", "Our DFT code, r²SCAN single point (16 atoms, 36 k-points): 14 s on 4 vCPUs (AMD EPYC).", "Our DFT code, HSE06 single point with band energies, 2 runs (16 atoms, 54 k-points): 2.5 min (bands at 2 k-points) and 2.8 min (bands at 4 k-points) on 16 vCPUs (AMD EPYC).", "Our DFT code, HSE06 single point (16 atoms, 54 k-points): 87 s on 16 vCPUs (AMD EPYC).", "Our DFT code, r²SCAN single point with band energies (16 atoms, 64 k-points, bands at 4 k-points): 14 s on 4 vCPUs (AMD EPYC).", "Our DFT code, r²SCAN DFPT permittivity and Born charges with their ground state (16 atoms, 36 k-points): 4.2 min on 16 vCPUs (AMD EPYC).", "Our DFT code, r²SCAN DFPT Γ-point phonons with their ground state (16 atoms, 36 k-points): 45 min on 16 vCPUs (AMD EPYC).", "pydefect, finite-size charge corrections, 9 runs: 2 to 3 s each on 4 vCPUs, summing to 22 s.", "Its runs, timed or not, include those on the perfect crystal, and the semilocal search for the defect's structures."]}}